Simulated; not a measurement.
{"fragment": "CH3CH2CH2CH3", "formula": "C4H10", "face": "γ-TiAl(110)", "about": "Part of a network of reactions for the thermal atomic layer deposition of TiAl on itself. The slab was cut from the crystal at rev-vdW-DF2's lattice (a = 2.808, c = 4.064 Å), and is 8.4 Å thick, with its lowest 57% of atoms held and Al outermost. Its indices are those of the usual four-atom cell, whose a is √2 times that one. In rev-vdW-DF2 it had the lowest surface energy, by only 1 to 3%, of 8 endings of 5 low-index faces that aren't polar, each in its smallest cell, at chemical potentials midway between those of the film's equilibria with its two neighbouring solids. In rev-vdW-DF2's tests of this slab with Cl, CO and an adatom, a finer k-mesh than the energies' moved an energy of adsorption by up to 0.02 eV (1.3%), a wider cell (where the site was the same) by 0.02 eV (1.4%), and more held layers by 0.09 eV (6.0%), where the percentages are of those energies' mean size. The film is taken to be this form of the crystal, though it may grow in another, or be amorphous. The clean slab has no moment in rev-vdW-DF2, but r²SCAN+rVV10 has a magnetic state that is 5 meV an atom lower, which isn't used.", "method": "Plane-wave PAW DFT. rev-vdW-DF2 made the structures and vibrations, from starts that learned potentials proposed, and r²SCAN+rVV10, optB88-vdW and RPBE are single points on those structures. optB88-vdW is close kin to rev-vdW-DF2, so their agreement shows little, and RPBE has no dispersion, so it binds large fragments too weakly. A star marks what is adsorbed. Each fragment is alone in its cell on a clean face, where a film that grows is crowded and rough. Energies are electronic, with no zero-point energy unless they say so. The slab is Al48Ti36, with its lowest 48 atoms held, in a cell of 1.37 nm² by 27.5 Å, with a dipole correction. Its k-mesh is 2×2 shifted for structures and 3×3 for energies, which are extrapolated from a Gaussian smearing of 0.2 eV. Each energy had a search for lower electronic states. rev-vdW-DF2's also tested for a magnet, and the other methods have spin only where it found one. Free molecules and solids were relaxed in rev-vdW-DF2 too, in cells and meshes of their own, and each method has one cutoff for them and the slab. Atoms count as bonded within 1.22 times the sum of their covalent radii plus 0.1 Å, and hollows of different stacking aren't told apart. Wavenumbers are with the slab held still, so by the reduced mass the stretch of a bond to one of its atoms is too low, by up to about half where that atom is much the lighter.", "search": "The learned potential PET-MAD relaxed 112 starts, which were made by docking it at random sites. It then tried 64 changes to the lowest. Another learned potential relaxed 144 more starts. DFT relaxed 5 of the proposed structures.", "known_errors": ["Against 9 binding energies of H, O and small molecules on Ru, Rh and Ir, derived from measurements, the mean absolute error was 0.33 eV (29% of the mean size) in rev-vdW-DF2, 0.49 (43%) in r²SCAN+rVV10, 0.33 (29%) in optB88-vdW and 0.29 (25%) in RPBE. In rev-vdW-DF2, all of them were too strong. RPBE's error is mostly that of NH₃ and two alkanes, which it binds too weakly or not at all. In rev-vdW-DF2, 7 differences between them of over 0.2 eV (0.61 on average) were 25% off, and 100% had the right sign. So rev-vdW-DF2 missed our pass mark (0.2 eV and 25%, with differences under 50% off and 85% right in sign). Trends between faces are barely tested. No measured case had a halogen, a precursor or a large ligand, or was on Mo or a compound.", "A random 75 early fragments were searched again, about three times as hard and from another seed. In rev-vdW-DF2 that found a state over 0.1 eV lower (3% of a mean formation energy) in 6 of them, by at most 0.8 eV. The larger ones among them had had about 50 to 65 starts on PET-MAD, where later ones have 112."], "adsorption_energy_eV": {"reaction": "CH3CH2CH2CH3(g) → CH3CH2CH2CH3*", "rev-vdW-DF2": -0.34, "r²SCAN+rVV10": -0.33, "optB88-vdW": -0.42, "RPBE": 0.14, "range": "0.56 eV, 182% of their mean size (0.09 eV without RPBE)", "signs": "differ, but only by RPBE's"}, "formation_energy_eV": {"reaction": "4 CH4(g) → CH3CH2CH2CH3* + 3 H2(g)", "rev-vdW-DF2": 1.61, "r²SCAN+rVV10": 1.89, "optB88-vdW": 1.54, "RPBE": 2.52, "range": "0.98 eV, 52% of their mean size (0.35 eV without RPBE)", "signs": "agree"}, "desorption": {"about": "Whole, by detailed balance with an ideal gas, assuming that every collision sticks with no barrier, on 15 sites a nm². It may react sooner. The adsorbate's atoms vibrate harmonically on a rigid slab, with imaginary modes and those under 50 cm⁻¹ raised to that, which understates the entropy of what is loosely bound.", "°C": [200, 300, 400], "rev-vdW-DF2_zero_point_change_on_adsorbing_eV": 0.0, "free_energy_of_adsorption_at_10_Pa_eV": {"rev-vdW-DF2": [0.77, 0.99, 1.21], "r²SCAN+rVV10": [0.79, 1.01, 1.23], "optB88-vdW": [0.69, 0.91, 1.13]}, "log10_rate_constant_per_s": {"rev-vdW-DF2": [12.2, 12.7, 13.0], "r²SCAN+rVV10": [12.4, 12.9, 13.1], "optB88-vdW": [11.4, 12.0, 12.4], "range": [1.0, 0.9, 0.7]}, "unbound_at_this_structure_or_too_weakly_bound_for_a_rate_in": ["RPBE"]}, "in_rev-vdW-DF2": {"bonded": "no bond to the slab", "bonds_to_the_slab_Å": "none, and the nearest contact is 2.80 Å", "own_bonds_Å": {"C1–C5": 1.53, "C5–C8": 1.53, "C8–C11": 1.53}, "bader_charge_e": -0.08, "bader_charges_e": {"C1": 0.02, "C5": 0.06, "C8": 0.06, "C11": 0.02}, "work_function_eV": {"clean": 4.29, "with_it": 4.17}, "largest_move_of_a_slab_atom_Å": 0.01, "wavenumbers_cm-1": "21 38 41 60 67 86 143 230 260 264 419 698 779 827 928 953 1001 1048 1137 1160 1238 1269 1279 1337 1359 1361 1415 1426 1444 1446 1448 1450 2851 2858 2920 2923 2927 2937 2983 2985 2993 2995", "structure_Å": "C1 0.00 0.00 3.60; H2 -0.53 -0.40 2.72; H3 1.03 -0.39 3.58; H4 -0.50 -0.40 4.50; C5 -0.02 1.53 3.60; H6 0.54 1.91 4.47; H7 0.52 1.91 2.71; C8 -1.43 2.11 3.60; H9 -1.99 1.72 4.47; H10 -1.97 1.73 2.71; C11 -1.45 3.63 3.60; H12 -0.93 4.04 2.72; H13 -2.48 4.03 3.59; H14 -0.96 4.04 4.50"}, "run_times": ["a search for a fragment's poses with the learned potential PET-MAD (98 atoms): 580 s on 16 vCPUs (AMD EPYC).", "relaxations with a learned potential, and not DFT (98 atoms): 30 s on one shared H100.", "rev-vdW-DF2 relaxation of a slab, 6 runs (84 to 98 atoms): 24 to 608 s each on 16 vCPUs (AMD EPYC, Intel Xeon).", "rev-vdW-DF2 single point on a slab, with a search for lower electronic states, 3 runs (84 to 98 atoms): 22 to 1,131 s each on 16 vCPUs (AMD EPYC, Intel Xeon).", "r²SCAN+rVV10 single point on a slab, with a search for lower electronic states, 2 runs (84 to 98 atoms): 122 to 137 s each on 16 vCPUs (AMD EPYC).", "optB88-vdW single point on a slab, with a search for lower electronic states, 2 runs (84 to 98 atoms): 37 to 56 s each on 16 vCPUs (AMD EPYC).", "RPBE single point on a slab, with a search for lower electronic states, 2 runs (84 to 98 atoms): 27 to 37 s each on 16 vCPUs (AMD EPYC).", "rev-vdW-DF2 force constants of an adsorbate by finite differences in the DFT code, 3 runs (98 atoms): 561 to 1,488 s each on 16 vCPUs (AMD EPYC, Intel Xeon)."]}